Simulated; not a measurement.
{"material": "Si₀.₉₃₇₅Sn₀.₀₆₂₅/Si₀.₇₁₈₇₅Ge₀.₂₈₁₂₅ on Si(001)", "family": "junctions of silicon, germanium and tin", "design": {"substrate": "Si", "face": "001", "first": "Si0.9375Sn0.0625", "second": "Si0.71875Ge0.28125"}, "junction": "Si₀.₉₃₇₅Sn₀.₀₆₂₅/Si₀.₇₁₈₇₅Ge₀.₂₈₁₂₅ on Si(001)", "substrate": "Si", "face": "001", "method": "VASP. Each layer is strained to the substrate's lattice and relaxed in r²SCAN+rVV10. Its band edges are HSE06's, plus the shift that spin–orbit coupling gives the valence edge in r²SCAN. A superlattice of the two, relaxed in r²SCAN, lines them up. An alloy's conduction edge is the centre of its lowest unfolded valley. Its valence edge comes from the centre of its cell's three top levels, split again by the standard three-band formula, with its parents' calculated splitting under this strain and the cell's own strength of spin–orbit coupling.", "check_against_measurements": {"summary": "Against 19 measured junctions on (001), the barrier for holes missed by 0.10 eV on average, which passed narrowly. Most were measured by only one laboratory each, 17 have pure silicon as one side, and only three differ in tin, by up to 10%. The four barriers for electrons all join silicon to alloys with at most 35% germanium, so those in germanium-rich or tin alloys are unchecked, as are junctions of germanium with its tin alloys, the (110) face and the gaps.", "properties": {"barrier for holes": {"bar": "met", "least_change_taken_as_resolved": "0.2 eV"}, "barrier for electrons": {"bar": "missed, with only four measured junctions against the six needed, though those were 0.05 eV off on average", "least_change_taken_as_resolved": "0.2 eV"}}}, "limits": "The atoms are at rest and the interfaces abrupt. Each layer is taken as coherent and uniform, whether or not it could be grown so. This method's gaps are mostly too small, by up to about 0.3 eV in cubic III–V compounds, 0.5 in cubic II–VI ones and 0.9 in ZnO, so it can close a narrow gap that is really open. Against the centre of the top levels in cells of 256 atoms, in r²SCAN without spin–orbit coupling, an alloy's valence edge was mostly within 0.04 eV, but up to 0.12 too low in alloys of very unlike anions, whose highest, partly localised level lay up to 0.18 above it. The small cell also mixes the valleys, so the conduction edge can lie 0.3 eV above the cell's lowest level, and is then uncertain by about 0.1.", "definition": "A barrier is the step in energy that a carrier meets in passing from the first layer into the second, as the mean of the superlattice's two interfaces. For electrons it is the second layer's conduction edge less the first's, and for holes the first layer's valence edge less the second's.", "barriers_eV": {"HSE06": {"electrons": 0.11, "holes": -0.042}, "HSE06 with spin–orbit coupling": {"electrons": 0.11, "holes": -0.041}}, "alignment_as_calculated": "of type II, with electrons in the first layer and holes in the second, whose edges lie 0.80 eV apart, though its smaller barrier is near enough to zero for the method's error to change the type", "first_layer": {"material": "Si0.9375Sn0.0625", "cell": "one special quasirandom structure of 32 atoms", "unstrained_a_by_Vegards_law_A": 5.5, "mean_strain_in_plane_percent": -1.24, "strain_along_growth_axis_percent": 0.89, "mean_tensile_stress_in_plane_GPa": -2.2, "mean_bond_lengths_A": {"Si–Si": 2.35, "Si–Sn": 2.513}, "band_gap_eV": {"HSE06": 0.889, "HSE06 with spin–orbit coupling": 0.846}, "HSE06_valleys_above_conduction_edge_eV": {"Δ": [0.0, 0.0, 0.15], "X": [0.14, 0.12, 0.23], "L": [1.04, 1.06, 1.06, 1.04], "Γ": [2.07]}, "splitting_of_top_two_valence_bands_from_its_parents_under_this_strain_eV": 0.062, "small_cells_own_highest_level_above_the_valence_edge_eV": 0.03, "structure_before_relaxing": {"cell_A": [[7.682, 0.0, 0.0], [0.0, 7.682, 0.0], [0.0, 0.0, 11.129]], "symbols": ["Si", "Si", "Si", "Si", "Si", "Si", "Si", "Si", "Si", "Si", "Si", "Si", "Si", "Si", "Si", "Si", "Si", "Si", "Si", "Si", "Si", "Sn", "Si", "Si", "Si", "Si", "Si", "Si", "Si", "Si", "Si", "Sn"], "positions_A": [[0.0, 0.0, 0.696], [1.92, 0.0, 2.087], [1.92, 1.92, 3.478], [0.0, 1.92, 4.869], [0.0, 0.0, 6.26], [1.92, 0.0, 7.651], [1.92, 1.92, 9.043], [0.0, 1.92, 10.434], [0.0, 3.841, 0.696], [1.92, 3.841, 2.087], [1.92, 5.762, 3.478], [0.0, 5.762, 4.869], [0.0, 3.841, 6.26], [1.92, 3.841, 7.651], [1.92, 5.762, 9.043], [0.0, 5.762, 10.434], [3.841, 0.0, 0.696], [5.762, 0.0, 2.087], [5.762, 1.92, 3.478], [3.841, 1.92, 4.869], [3.841, 0.0, 6.26], [5.762, 0.0, 7.651], [5.762, 1.92, 9.043], [3.841, 1.92, 10.434], [3.841, 3.841, 0.696], [5.762, 3.841, 2.087], [5.762, 5.762, 3.478], [3.841, 5.762, 4.869], [3.841, 3.841, 6.26], [5.762, 3.841, 7.651], [5.762, 5.762, 9.043], [3.841, 5.762, 10.434]]}, "structure_after_relaxing": {"cell_A": [[7.682, 0.0, 0.0], [0.0, 7.682, 0.0], [0.0, 0.0, 11.097]], "symbols": ["Si", "Si", "Si", "Si", "Si", "Si", "Si", "Si", "Si", "Si", "Si", "Si", "Si", "Si", "Si", "Si", "Si", "Si", "Si", "Si", "Si", "Sn", "Si", "Si", "Si", "Si", "Si", "Si", "Si", "Si", "Si", "Sn"], "positions_A": [[0.002, 0.002, 0.692], [1.902, 0.019, 2.108], [1.901, 1.94, 3.468], [0.016, 1.938, 4.826], [0.109, 0.015, 6.114], [1.897, 0.024, 7.591], [1.916, 1.925, 9.017], [0.019, 1.939, 10.433], [0.024, 3.839, 0.718], [1.903, 3.825, 2.11], [1.92, 5.743, 3.444], [0.017, 5.739, 4.826], [0.002, 3.817, 6.218], [1.902, 3.822, 7.6], [1.808, 5.765, 8.906], [0.031, 5.742, 10.426], [3.842, 0.115, 0.794], [5.782, 0.019, 2.108], [5.78, 1.921, 3.492], [3.822, 1.939, 4.828], [3.726, -0.001, 6.142], [5.775, 0.021, 7.607], [5.758, 2.033, 9.127], [3.817, 1.944, 10.442], [3.826, 3.732, 0.822], [5.784, 3.824, 2.11], [5.761, 5.762, 3.468], [3.822, 5.741, 4.828], [3.839, 3.839, 6.244], [5.781, 3.81, 7.608], [5.885, 5.638, 9.017], [3.82, 5.748, 10.427]]}}, "second_layer": {"material": "Si0.71875Ge0.28125", "cell": "one special quasirandom structure of 32 atoms", "unstrained_a_by_Vegards_law_A": 5.493, "mean_strain_in_plane_percent": -1.11, "strain_along_growth_axis_percent": 0.62, "mean_tensile_stress_in_plane_GPa": -1.8, "mean_bond_lengths_A": {"Ge–Ge": 2.413, "Si–Ge": 2.383, "Si–Si": 2.345}, "band_gap_eV": {"HSE06": 0.957, "HSE06 with spin–orbit coupling": 0.915}, "HSE06_valleys_above_conduction_edge_eV": {"Δ": [0.0, 0.0, 0.14], "X": [0.11, 0.12, 0.22], "L": [0.84, 0.84, 0.83, 0.84], "Γ": [2.12]}, "splitting_of_top_two_valence_bands_from_its_parents_under_this_strain_eV": 0.059, "small_cells_own_highest_level_above_the_valence_edge_eV": -0.001, "structure_before_relaxing": {"cell_A": [[7.682, 0.0, 0.0], [0.0, 7.682, 0.0], [0.0, 0.0, 11.102]], "symbols": ["Si", "Si", "Si", "Si", "Ge", "Si", "Si", "Ge", "Si", "Si", "Si", "Si", "Si", "Ge", "Si", "Si", "Ge", "Si", "Si", "Si", "Ge", "Ge", "Ge", "Si", "Si", "Si", "Ge", "Si", "Si", "Si", "Ge", "Si"], "positions_A": [[0.0, 0.0, 0.694], [1.92, 0.0, 2.082], [1.92, 1.92, 3.469], [0.0, 1.92, 4.857], [0.0, 0.0, 6.245], [1.92, 0.0, 7.633], [1.92, 1.92, 9.02], [0.0, 1.92, 10.408], [0.0, 3.841, 0.694], [1.92, 3.841, 2.082], [1.92, 5.762, 3.469], [0.0, 5.762, 4.857], [0.0, 3.841, 6.245], [1.92, 3.841, 7.633], [1.92, 5.762, 9.02], [0.0, 5.762, 10.408], [3.841, 0.0, 0.694], [5.762, 0.0, 2.082], [5.762, 1.92, 3.469], [3.841, 1.92, 4.857], [3.841, 0.0, 6.245], [5.762, 0.0, 7.633], [5.762, 1.92, 9.02], [3.841, 1.92, 10.408], [3.841, 3.841, 0.694], [5.762, 3.841, 2.082], [5.762, 5.762, 3.469], [3.841, 5.762, 4.857], [3.841, 3.841, 6.245], [5.762, 3.841, 7.633], [5.762, 5.762, 9.02], [3.841, 5.762, 10.408]]}, "structure_after_relaxing": {"cell_A": [[7.682, 0.0, 0.0], [0.0, 7.682, 0.0], [0.0, 0.0, 11.054]], "symbols": ["Si", "Si", "Si", "Si", "Ge", "Si", "Si", "Ge", "Si", "Si", "Si", "Si", "Si", "Ge", "Si", "Si", "Ge", "Si", "Si", "Si", "Ge", "Ge", "Ge", "Si", "Si", "Si", "Ge", "Si", "Si", "Si", "Ge", "Si"], "positions_A": [[0.007, -0.021, 0.724], [1.901, -0.003, 2.109], [1.917, 1.935, 3.444], [0.004, 1.948, 4.805], [0.039, 0.004, 6.192], [1.925, -0.0, 7.642], [1.941, 1.909, 8.986], [0.03, 1.923, 10.395], [0.013, 3.861, 0.721], [1.923, 3.844, 2.078], [1.92, 5.747, 3.449], [0.027, 5.734, 4.826], [-0.011, 3.838, 6.192], [1.921, 3.841, 7.594], [1.917, 5.773, 9.008], [0.024, 5.757, 10.4], [3.834, 0.003, 0.701], [5.781, 0.02, 2.078], [5.765, 1.928, 3.442], [3.837, 1.945, 4.799], [3.803, -0.0, 6.186], [5.758, -0.005, 7.594], [5.74, 1.959, 8.985], [3.813, 1.948, 10.373], [3.826, 3.839, 0.7], [5.758, 3.822, 2.047], [5.761, 5.755, 3.449], [3.814, 5.737, 4.82], [3.853, 3.841, 6.186], [5.762, 3.846, 7.546], [5.765, 5.723, 9.008], [3.817, 5.735, 10.378]]}}, "superlattice_before_relaxing": {"cell_A": [[7.682, 0.0, 0.0], [0.0, 7.682, 0.0], [0.0, 0.0, 33.227]], "symbols": ["Si", "Si", "Si", "Si", "Si", "Si", "Si", "Si", "Si", "Si", "Si", "Si", "Si", "Si", "Si", "Si", "Si", "Si", "Si", "Si", "Si", "Sn", "Si", "Si", "Si", "Si", "Si", "Si", "Si", "Si", "Si", "Sn", "Si", "Si", "Si", "Si", "Si", "Si", "Si", "Si", "Si", "Si", "Si", "Si", "Si", "Si", "Si", "Si", "Si", "Si", "Si", "Si", "Ge", "Si", "Si", "Ge", "Si", "Si", "Si", "Si", "Si", "Ge", "Si", "Si", "Ge", "Si", "Si", "Si", "Ge", "Ge", "Ge", "Si", "Si", "Si", "Ge", "Si", "Si", "Si", "Ge", "Si", "Si", "Si", "Si", "Si", "Si", "Si", "Si", "Si", "Ge", "Si", "Si", "Si", "Si", "Si", "Ge", "Si"], "positions_A": [[0.002, 0.002, 0.692], [1.902, 0.019, 2.108], [1.901, 1.94, 3.468], [0.016, 1.938, 4.826], [0.109, 0.015, 6.114], [1.897, 0.024, 7.591], [1.916, 1.925, 9.017], [0.019, 1.939, 10.433], [0.024, 3.839, 0.718], [1.903, 3.825, 2.11], [1.92, 5.743, 3.444], [0.017, 5.739, 4.826], [0.002, 3.817, 6.218], [1.902, 3.822, 7.6], [1.808, 5.765, 8.906], [0.031, 5.742, 10.426], [3.842, 0.115, 0.794], [5.782, 0.019, 2.108], [5.78, 1.921, 3.492], [3.822, 1.939, 4.828], [3.726, 7.681, 6.142], [5.775, 0.021, 7.607], [5.758, 2.033, 9.127], [3.817, 1.944, 10.442], [3.826, 3.732, 0.822], [5.784, 3.824, 2.11], [5.761, 5.762, 3.468], [3.822, 5.741, 4.828], [3.839, 3.839, 6.244], [5.781, 3.81, 7.608], [5.885, 5.638, 9.017], [3.82, 5.748, 10.427], [0.002, 0.002, 11.789], [1.902, 0.019, 13.205], [1.901, 1.94, 14.565], [0.016, 1.938, 15.923], [0.024, 3.839, 11.815], [1.903, 3.825, 13.208], [1.92, 5.743, 14.541], [0.017, 5.739, 15.924], [3.842, 0.115, 11.892], [5.782, 0.019, 13.205], [5.78, 1.921, 14.59], [3.822, 1.939, 15.925], [3.826, 3.732, 11.92], [5.784, 3.824, 13.207], [5.761, 5.762, 14.565], [3.822, 5.741, 15.926], [0.007, 7.661, 17.37], [1.901, 7.679, 18.755], [1.917, 1.935, 20.09], [0.004, 1.948, 21.451], [0.039, 0.004, 22.839], [1.925, 7.682, 24.288], [1.941, 1.909, 25.632], [0.03, 1.923, 27.041], [0.013, 3.861, 17.368], [1.923, 3.844, 18.724], [1.92, 5.747, 20.096], [0.027, 5.734, 21.472], [7.671, 3.838, 22.838], [1.921, 3.841, 24.24], [1.917, 5.773, 25.654], [0.024, 5.757, 27.046], [3.834, 0.003, 17.347], [5.781, 0.02, 18.724], [5.765, 1.928, 20.088], [3.837, 1.945, 21.446], [3.803, 7.682, 22.832], [5.758, 7.677, 24.24], [5.74, 1.959, 25.631], [3.813, 1.948, 27.019], [3.826, 3.839, 17.347], [5.758, 3.822, 18.693], [5.761, 5.755, 20.095], [3.814, 5.737, 21.466], [3.853, 3.841, 22.832], [5.762, 3.846, 24.192], [5.765, 5.723, 25.654], [3.817, 5.735, 27.025], [0.007, 7.661, 28.423], [1.901, 7.679, 29.809], [1.917, 1.935, 31.144], [0.004, 1.948, 32.505], [0.013, 3.861, 28.421], [1.923, 3.844, 29.777], [1.92, 5.747, 31.149], [0.027, 5.734, 32.526], [3.834, 0.003, 28.401], [5.781, 0.02, 29.778], [5.765, 1.928, 31.142], [3.837, 1.945, 32.499], [3.826, 3.839, 28.4], [5.758, 3.822, 29.747], [5.761, 5.755, 31.149], [3.814, 5.737, 32.52]]}, "superlattice_after_relaxing": {"cell_A": [[7.682, 0.0, 0.0], [0.0, 7.682, 0.0], [0.0, 0.0, 33.227]], "symbols": ["Si", "Si", "Si", "Si", "Si", "Si", "Si", "Si", "Si", "Si", "Si", "Si", "Si", "Si", "Si", "Si", "Si", "Si", "Si", "Si", "Si", "Sn", "Si", "Si", "Si", "Si", "Si", "Si", "Si", "Si", "Si", "Sn", "Si", "Si", "Si", "Si", "Si", "Si", "Si", "Si", "Si", "Si", "Si", "Si", "Si", "Si", "Si", "Si", "Si", "Si", "Si", "Si", "Ge", "Si", "Si", "Ge", "Si", "Si", "Si", "Si", "Si", "Ge", "Si", "Si", "Ge", "Si", "Si", "Si", "Ge", "Ge", "Ge", "Si", "Si", "Si", "Ge", "Si", "Si", "Si", "Ge", "Si", "Si", "Si", "Si", "Si", "Si", "Si", "Si", "Si", "Ge", "Si", "Si", "Si", "Si", "Si", "Ge", "Si"], "positions_A": [[-0.002, 0.002, 0.719], [1.924, 0.0, 2.084], [1.933, 1.951, 3.408], [0.019, 1.944, 4.755], [0.109, 0.028, 6.078], [1.892, 0.029, 7.574], [1.916, 1.926, 9.009], [0.023, 1.942, 10.431], [-0.012, 3.837, 0.705], [1.927, 3.838, 2.029], [1.921, 5.728, 3.419], [0.02, 5.734, 4.81], [0.001, 3.805, 6.19], [1.897, 3.818, 7.587], [1.806, 5.765, 8.891], [0.035, 5.74, 10.421], [3.84, 0.001, 0.712], [5.755, -0.005, 2.087], [5.746, 1.921, 3.446], [3.818, 1.942, 4.816], [3.721, 7.681, 6.128], [5.778, 0.025, 7.593], [5.757, 2.036, 9.127], [3.812, 1.951, 10.446], [3.851, 3.838, 0.687], [5.753, 3.844, 2.082], [5.757, 5.758, 3.466], [3.816, 5.735, 4.818], [3.838, 3.838, 6.237], [5.784, 3.806, 7.596], [5.886, 5.635, 9.01], [3.815, 5.743, 10.428], [0.004, 0.002, 11.782], [1.898, 0.022, 13.207], [1.885, 1.91, 14.612], [-0.0, 1.913, 15.998], [0.037, 3.84, 11.821], [1.891, 3.823, 13.263], [1.915, 5.774, 14.577], [-0.006, 5.771, 15.95], [3.841, 0.119, 11.893], [5.788, 0.024, 13.201], [5.8, 1.922, 14.595], [3.843, 1.937, 15.917], [3.812, 3.732, 11.946], [5.795, 3.822, 13.204], [5.769, 5.764, 14.552], [3.849, 5.747, 15.921], [0.0, 7.675, 17.349], [1.903, 7.679, 18.73], [1.92, 1.941, 20.064], [0.009, 1.952, 21.44], [0.043, 0.005, 22.836], [1.925, 7.682, 24.298], [1.942, 1.91, 25.647], [0.033, 1.927, 27.066], [-0.001, 3.85, 17.323], [1.926, 3.845, 18.675], [1.921, 5.742, 20.069], [0.033, 5.732, 21.462], [7.673, 3.838, 22.836], [1.921, 3.842, 24.248], [1.918, 5.772, 25.67], [0.027, 5.753, 27.07], [3.843, 0.004, 17.324], [5.782, 0.021, 18.716], [5.765, 1.931, 20.08], [3.834, 1.948, 21.437], [3.8, 7.682, 22.83], [5.759, 7.677, 24.247], [5.741, 1.962, 25.646], [3.811, 1.952, 27.043], [3.844, 3.839, 17.3], [5.759, 3.823, 18.676], [5.762, 5.754, 20.086], [3.81, 5.735, 21.456], [3.852, 3.842, 22.832], [5.763, 3.846, 24.196], [5.766, 5.719, 25.67], [3.815, 5.73, 27.048], [0.009, 7.66, 28.447], [1.9, 7.678, 29.84], [1.914, 1.918, 31.201], [-0.009, 1.919, 32.564], [0.019, 3.862, 28.462], [1.923, 3.844, 29.841], [1.919, 5.762, 31.208], [0.015, 5.761, 32.585], [3.833, 0.003, 28.424], [5.782, 0.02, 29.801], [5.766, 1.919, 31.176], [3.848, 1.913, 32.552], [3.82, 3.838, 28.44], [5.758, 3.821, 29.786], [5.762, 5.762, 31.184], [3.824, 5.767, 32.577]]}, "run_times": ["r²SCAN+rVV10 relaxation of a strained layer in VASP, 2 runs (32 atoms): 824 to 1,381 s each on 16 vCPUs (AMD EPYC, Intel Xeon).", "r²SCAN and HSE06 levels of a strained layer in VASP, 2 runs (32 atoms): 352 to 746 s each on 16 vCPUs (AMD EPYC, Intel Xeon).", "r²SCAN levels of a strained layer, without and with spin–orbit coupling, in VASP, 2 runs (32 atoms): 290 to 443 s each on 16 vCPUs (AMD EPYC, Intel Xeon).", "r²SCAN relaxation of the superlattice in VASP (96 atoms): 416 s on 60 vCPUs (Intel Xeon)."]}